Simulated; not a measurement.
{"formula": "AgIn3As2Te2", "space_group": "P-4m2", "property": "surface energy and work function", "of": {"face": "(0 0 1)", "termination": "half a plane of Ag, with Te at 1.66 Å beneath it as cut"}, "method": {"name": "r²SCAN+rVV10 on a slab", "program": "dft", "known_error": "In our r²SCAN tests, work functions were 0.2 eV too low on average and up to 0.7 (37 faces of 16 crystals), and five elements' mean surface energies within 21% of measurement; compounds' are untested."}, "notes": ["The surface stress is rough: in our test on one face of a metal, it went from 0.8 to 1.9 N/m with the mesh and the thickness.", "The cut leaves half of one plane on each side, and a face that ends in a whole plane can have very different values.", "The cut breaks 10.4 Ag–Te (2.75 Å) bonds per nm², for the two new faces together.", "The slab is bare and stoichiometric. A learned potential (PET-OMat) chose its cut and starting positions, from which r²SCAN+rVV10 relaxed it. A reconstruction may have been missed, and no other thickness was tried.", "The values leave out spin–orbit coupling.", "The remaining notes are on the crystal's structure and ground state.", "r²SCAN+rVV10 puts Cu's and Ag's filled d levels too high, so such a compound's gap is typically 0.6 to 1.1 eV too narrow, and can close."], "caution": "Some of these results are doubtful; see the notes after them.", "values": {"surface_energy_J_per_m2": 0.32, "work_function_eV": null, "tensile_surface_stress_averaged_over_directions_N_per_m": 0.0, "outer_atoms_move_out_from_slab_middle_A": {"Ag": -1.45}}, "structure": {"cell": {"a": 4.389, "c": 12.742}, "sites": [["Ag", "1a", 0, 0, 0], ["In", "1d", 0, 0, 0.5], ["In", "2f", 0.5, 0.5, 0.2669], ["As", "2g", 0, 0.5, 0.3833], ["Te", "2g", 0, 0.5, 0.8693]], "relaxed_in": "r²SCAN+rVV10", "starting_structure": "a calculated one, made by putting other elements into a structure from the Materials Project or the Crystallography Open Database and relaxing it with the learned potential PET-OMat", "slab": {"atoms": 16, "thickness_A": 12.7, "surface_cell": {"a": 6.21, "b": 6.21, "gamma": 90.0}}}, "ground_state": {"method": "r²SCAN+rVV10", "program": "dft", "energy_above_hull_meV_per_atom": 10, "magnetic_order": "none"}, "notes_on_the_results": {"notes": ["The crystal has next to no gap, but the slab has one of 1.22 eV, and its Fermi level is taken at the middle of that. So its levels are unreliable, and aren't given as values.", "Relaxing moves Ag atoms by up to 1.5 Å, so the values are of a face that has rearranged, and may no longer end as it was cut.", "The atoms of so soft a crystal can stay where the learned potential left them, with forces under the limit, so the outer atoms' moves are unsure."]}, "run_times": {"this_property": ["The learned potential PET-OMat, first guess at the structure, which DFT may not use (8 atoms): 15 s on 4 vCPUs (Intel Xeon).", "The learned potential PET-OMat, screening and relaxations of candidate slabs, 3 runs (at most 112 atoms): from 34 s (1 face) to 5.0 min (14 faces) on 16 vCPUs (AMD EPYC), summing to 6.7 min.", "r²SCAN+rVV10 relaxation in a fixed cell, 3 runs (cell with vacuum): from 25 s (16 atoms, 36 k-points, 5 steps) to 82 s (24 atoms, 27 k-points, 6 steps) on 16 vCPUs, summing to 3.0 min.", "r²SCAN+rVV10 single point, 5 runs: from 62 s (16 atoms, 81 k-points, cell with vacuum) to 3.0 min (8 atoms, 1,040 k-points) on 4 vCPUs, summing to 10 min.", "r²SCAN+rVV10 single point (24 atoms, 65 k-points, cell with vacuum): 5 s on one H100 GPU.", "r²SCAN+rVV10 single point with band energies (16 atoms, 81 k-points, bands at 10 k-points, cell with vacuum): 38 s on 4 vCPUs (AMD EPYC).", "r²SCAN+rVV10 relaxation in a fixed cell (24 atoms, 27 k-points, cell with vacuum, 6 steps): 2.3 min on 16 vCPUs (Intel Xeon).", "r²SCAN+rVV10 single point (24 atoms, 65 k-points, cell with vacuum): 99 s on 16 vCPUs (Intel Xeon).", "Together these used 4.4 vCPU-hours and 5 s of an H100.", "These runs were for 4 cuts of its faces together."]}}